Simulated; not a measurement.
{"formula": "Mg3MnRh3", "space_group": "R-3m", "property": "relaxed structure and formation energy", "method": {"name": "r²SCAN", "program": "dft", "known_error": "On magnetic metals in our tests, it missed measured formation enthalpies by 0.08 eV per atom and volumes by 2% on average. Its competing phases and elements may have used any of our builds. Put on one zero, their energies agreed within 0.13 meV per atom in nine of ten, but about one magnetic run in fifty ended in another state."}, "notes": ["A learned potential took the relaxation's first steps, and DFT finished it. No distortion of lower symmetry was looked for, except any that an order of spins or orbitals brings, so the crystal may be unstable against one.", "The hull is built from a list of measured and predicted phases of these elements, in the same method. Most of those were relaxed by a learned potential and then loosely by DFT, which in a few left the potential's cell as it was.", "In our tests the cohesive energies of 22 transition metals missed by 0.4 eV per atom on average, and a compound carries its elements' errors in proportion.", "The states at the Fermi level are averaged over about 0.1 eV.", "The formation energy is relative to hcp Mg, antiferromagnetic δ-Mn (lower in r²SCAN than its usual form) and fcc Rh.", "Our list of phases has no other structure of this formula, so none was compared.", "r²SCAN can give a metal moments that are too large, or that the real one lacks, and can choose the wrong order."], "caution": "Some of these results are doubtful; see the notes after them.", "values": {"formation_energy_eV_per_atom": -0.401, "energy_above_hull_meV_per_atom": 51, "cohesive_energy_eV_per_atom": 3.93, "band_gap_eV": 0.0, "states_at_fermi_level_per_eV_per_atom": 0.41, "unenhanced_sommerfeld_coefficient_mJ_per_K2_per_mol_of_atoms": 0.96, "density_g_per_cm3": 6.32, "volume_Å3_per_atom": 16.39, "magnetic_order": "antiferromagnetic", "kind_of_order_is_decided_in_this_method": true, "net_moment_μB_per_formula_unit": 0.0, "dimensions_of_bonding": 3, "is_polar": false, "nearest_neighbours_Å": {"Mg–Rh": 2.64, "Mn–Rh": 2.64}, "neighbours": {"Mg": "6 Rh (4 at 2.64 and 2 at 2.68 Å), 4 Mg at 3.06 Å and 2 Mn at 3.06 Å", "Mn": "6 Rh at 2.64 Å and 6 Mg at 3.06 Å", "Rh": "6 Mg (4 at 2.64 and 2 at 2.68 Å), 2 Mn at 2.64 Å and 4 Rh at 3.06 Å [distorted cuboctahedron]"}, "lowest_mixture_of_other_formulas": [{"formula": "MgMnRh2", "space_group": "Fm-3m", "share_of_atoms": 0.571, "formation_energy_eV_per_atom": -0.469, "structure_is_from": "the Materials Project"}, {"formula": "Mg2Rh", "space_group": "I4/mmm", "share_of_atoms": 0.429, "formation_energy_eV_per_atom": -0.429, "structure_is_from": "the Materials Project"}], "energy_above_that_mixture_meV_per_atom": 51}, "structure": {"cell": {"a": 8.616, "c": 5.353}, "sites": [["Mg", "9d", 0.5, 0, 0.5], ["Mn", "3b", 0, 0, 0.5], ["Rh", "9e", 0.5, 0, 0]], "relaxed_in": "r²SCAN", "before_relaxation": {"source": "a calculated one from the Alexandria database", "space_group": "R-3m", "cell": {"a": 8.656, "c": 5.402}, "sites": [["Mg", "9d", 0.5, 0, 0.5], ["Mn", "3b", 0, 0, 0.5], ["Rh", "9e", 0.5, 0, 0]]}}, "notes_on_the_results": {"notes": ["A non-collinear magnetic order, of which none was calculated, is likely to be lower."]}, "run_times": {"relaxation_and_ground_state": ["The learned potential PET-OMat, first guess at the structure, which DFT may not use (7 atoms): 6 s on 4 vCPUs (Intel Xeon).", "r²SCAN single point, 2 runs (7 atoms, spin-polarised): 8 s (5×5×5 k-mesh) and 12 s (8×8×8 k-mesh, light settings) on 4 vCPUs (AMD EPYC).", "r²SCAN single point, 7 runs (spin-polarised): from 9 s (14 atoms, 256 k-points, light settings) to 32 s (14 atoms, 500 k-points) on 16 vCPUs (AMD EPYC), summing to 1.9 min.", "r²SCAN relaxation, 3 runs (spin-polarised, 4 steps): from 10 s (7 atoms, 7×7×7 k-mesh) to 37 s (14 atoms, 500 k-points) on 16 vCPUs (AMD EPYC), summing to 62 s.", "r²SCAN single point with band energies (14 atoms, 500 k-points, bands at 264 k-points, spin-polarised): 68 s on 16 vCPUs (AMD EPYC).", "Together these used 67 vCPU-minutes."]}}